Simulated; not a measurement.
{"formula": "FeCr2O4", "space_group": "Cmcm", "property": "band gap", "method": {"name": "HSE06, without phonons or spin–orbit coupling", "program": "dft", "known_error": "In our tests on 44 magnetic insulators of 3d metals, HSE06 missed the measured gap, mostly an edge of absorption, by 0.7 eV on average, and was usually too wide."}, "notes": ["Whether the gap is direct is judged in the zone of the magnetic cell, which is twice as large as the crystal's primitive cell and folds its bands.", "The remaining notes are on the crystal's structure and ground state.", "A real form can lie above another if it is made at high pressure or temperature. DFT can also misrank two forms, as r²SCAN puts rutile above anatase, and hcp Co above bcc.", "r²SCAN+U can choose the wrong magnetic order, or give one to a crystal that really has none."], "values": {"band_gap_eV": 2.41, "gap_type": "indirect", "least_direct_gap_eV": 3.0, "sizes_of_the_largest_moments_within_atomic_spheres_μB": {"Fe": 3.47, "Cr": 2.43}}, "measured": ["Measured on FeCr2O4 (Fddd): band gap 2.5 eV (single crystal, 10 K, optical conductivity onset from reflectivity)."], "structure": {"cell": {"a": 2.906, "b": 9.5, "c": 9.72}, "sites": [["Fe", "4c", 0, 0.1163, 0.25], ["Cr", "8f", 0, 0.3684, 0.0714], ["O", "4a", 0, 0, 0], ["O", "4c", 0, 0.4619, 0.25], ["O", "8f", 0, 0.2682, 0.6113]], "relaxed_in": "r²SCAN+U (U = 2.5 eV on Fe and 1 eV on Cr)", "starting_structure": "a calculated one from the Materials Project"}, "ground_state": {"method": "r²SCAN+U", "program": "dft", "energy_above_hull_meV_per_atom": 117, "band_gap_eV": 1.65, "magnetic_order": "antiferromagnetic"}, "notes_on_the_results": {"notes": ["The remaining notes are on the crystal's structure and ground state.", "The crystal lies 117 meV per atom above another structure of this formula, in space group I4_1/amd."]}, "run_times": {"this_property": ["HSE06 single point with band energies (28 atoms, 32 k-points, bands at 3 k-points, spin-polarised): 1.7 min on 16 vCPUs (AMD EPYC)."]}}